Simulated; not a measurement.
{"property": "hyperfine couplings of a paramagnetic defect, as ESR and ENDOR would see them", "host": "wurtzite GaN", "formula": "GaN", "defect": "Re on a site of Ga", "symbol": "Re_Ga", "charge": 3, "spin_S": "1/2", "method": "Every coupling is calculated by DFT, and not measured, in the plane-wave PAW program VASP 6.6.1 (a patched build), with the tensors as in Szász, Hornos, Marsman and Gali (Phys. Rev. B 88, 075202). Each is under its method's name: the screened hybrid HSE06; DD-PBE0, an unscreened hybrid with a share of 1/ε∞ = 0.184 of exact exchange (with ε∞ from r²SCAN in our DFT code); the meta-GGA r²SCAN; or the GGA PBEsol. With less exact exchange a trapped carrier tends to spread further. The cell has 156 sites, on r²SCAN's lattice from our DFT code, with the Γ point alone, a cutoff of 405 eV and the PAW files Ga_d_GW, N and Re_pv. The starting structure and the spin came from an earlier search over sites, shapes and spins, in r²SCAN and HSE06 in our DFT code. HSE06 relaxed it at that spin, aiming at forces under 0.05 eV/Å. Each method was then made self-consistent at that one structure and spin, from HSE06's orbitals. To show the one k-point's error, which is probably smaller in the hybrids, PBEsol was also run on a 2×2×2 Monkhorst–Pack mesh. The contact term includes VASP's perturbative term for the core's polarisation at N and Re, which VASP finds with a GGA's potential in every method. It leaves out the frozen core's polarisation at Ga. No quadrupole coupling is given for Re, as the field gradient there depends too much on the PAW file or on spin–orbit coupling. The calculation is scalar-relativistic, with no spin–orbit coupling, and so has no g shift and no orbital term. It has no vibrations either. Nuclear spins, moments and abundances are from EasySpin's table, after Stone (IAEA INDC(NDS)-0658 and 0650).", "lab_check": "For transition-metal guests' own nuclei, the method missed its check against 28 measured couplings: HSE06's median error in a coupling's size was 39%, with 8 within 30%. DD-PBE0's was 39%, r²SCAN's 51% and PBEsol's 48%. Even the 16 d³ and d⁵ ions of V to Fe, which have little orbital moment, were all too small in size in HSE06, by 30 to 57%. The 5 d⁷ and d⁸ ions of Co, Ni and Cu, whose orbital term is left out, were all too large, by 15 to 216%. For nuclei other than transition-metal guests' own, the method passed its check against 73 measured couplings of 45 centres: HSE06's median error in a coupling's size was 7%, with 65 within 30%. DD-PBE0's was 7%, r²SCAN's 10% and PBEsol's 19%. HSE06's median error in 16 measured quadrupole couplings' sizes was 8%, and 58 of 71 centres had the point group of their source's model. Signs weren't checked, and many of the measured values were read from abstracts or from others' tables. Another 8 measured centres have no finished calculation.", "known_error": "In tests in HSE06 on a few centres, the largest coupling of the atom with the most spin changed by up to 7% in a cell twice as large (5 centres, in SiC, AlN, Si₃N₄ and HfO₂), by up to 3% with a higher cutoff and finer grids (9 centres), and by under 1% when relaxed further (10). In the first two of those tests, weaker couplings changed by up to 11% and 6%. All of those were at the Γ point. For five more centres in smaller cells of InGaZnO₄, In₂O₃ and ZnO, three of them at a mean-value point, the higher cutoff and finer grids changed none by over 4%. In narrower gaps the spin reaches further, and the errors are larger: for Se⁺ in Si, in PBEsol, 512 sites on a mesh changed the nearest Si's coupling by about 20%, and a weaker one by over a factor of two. Each PAW file was tested on a few small radicals or free ions, against all-electron X2C in PySCF in the same functional, with the coupling's operator by our own code. Each isotope below has VASP's error in a for the worst test with s-like spin, and for the worst with pure p or d spin, whose a comes from polarisation alone, where there was such a test. Those errors are percentages of the all-electron HSE06 value, and a positive one lies on the side away from zero. With p or d spin, much of r²SCAN's and PBEsol's difference from HSE06 in a is this error in the core's treatment, so b and the atoms' spins compare the functionals more fairly. The field gradients weren't tested in that way. Quadrupole couplings of B, Zn, Ga, Ge and In may be somewhat off. Searching 47 defects again, with three times the random moves, found a state that was over 0.1 eV lower at 5 of their 154 stable charges (3%), all in oxides.", "definitions": "Couplings are for H = S·A·I, with the state's whole spin S, and include the sign of the isotope's magnetic moment. The isotropic part a is the contact term. The axial part b is half of the dipolar principal value of largest size, so an axial tensor has a + 2b along its axis and a − b across it. At g = 2, 28.0 MHz splits a line by 1 mT. Vzz is the electric field gradient's principal value of largest size, and η is |Vxx − Vyy|/|Vzz|. In the methods other than HSE06, b and Vzz are from the principal values whose axes lie nearest to HSE06's. An atom's spin is the net spin, in electrons, of all the space that is nearer to it than to any other atom, so a vacancy's is shared among its neighbours. The parts by angular momentum are those within its PAW sphere, which misses much of a diffuse orbital and can take in some of a neighbour's. Places are in Å from the defect's middle. They and the axes are in the Cartesian frame of the primitive cell below. A small v is a vacancy.", "notes": ["Spin lies in the d shell of Re. Except in high-spin d⁵ and octahedral d³, the missing orbital term can change its couplings by up to a factor of three, or even their sign.", "No a is given for Re. ", "Re's b may be too large, through its PAW file."], "structure_in_HSE06": {"in_words": "One Re lies on a 4-fold site of Ga, with 4 N at 1.86 to 1.88 Å.", "atoms_as_element_x_y_z_spin": ["Re 0.00 0.00 0.00 0.65", "N 0.00 1.78 -0.54 0.04", "N 1.51 -0.92 -0.59 0.05", "N -1.52 -0.92 -0.60 0.05", "N 0.00 -0.01 1.88 0.06"]}, "spin_on_all_atoms_by_element": {"HSE06": {"Ga": 0.1, "N": 0.25, "Re": 0.65}, "DD-PBE0": {"Ga": 0.1, "N": 0.26, "Re": 0.64}, "r²SCAN": {"Ga": 0.11, "N": 0.26, "Re": 0.63}, "PBEsol": {"Ga": 0.12, "N": 0.3, "Re": 0.57}, "PBEsol on the mesh": {"Ga": 0.13, "N": 0.3, "Re": 0.57}}, "isotopes": {"¹⁸⁷Re": {"I": "5/2", "γ/2π_MHz/T": 9.817, "Q_barn": 2.07, "natural_abundance_percent": 62.6, "tests_on_radicals": {"with pure d spin": {"all_electron_a_in_HSE06_MHz": -1908, "VASP's_error_percent": {"HSE06": -3, "r²SCAN": 2, "PBEsol": 18}}}}, "⁶⁹Ga": {"I": "3/2", "γ/2π_MHz/T": 10.248, "Q_barn": 0.171, "natural_abundance_percent": 60.108, "tests_on_radicals": {"with s-like spin": {"all_electron_a_in_HSE06_MHz": 1783, "VASP's_error_percent": {"HSE06": -1, "r²SCAN": -3, "PBEsol": 0}}, "with pure p spin": {"all_electron_a_in_HSE06_MHz": -310, "VASP's_error_percent": {"HSE06": 22, "r²SCAN": 31, "PBEsol": 5}}, "VASP's_error_in_b_in_HSE06_percent": -2}}, "¹⁴N": {"I": "1", "γ/2π_MHz/T": 3.078, "Q_barn": 0.02044, "natural_abundance_percent": 99.632, "tests_on_radicals": {"with s-like spin": {"all_electron_a_in_HSE06_MHz": 127, "VASP's_error_percent": {"HSE06": 2, "r²SCAN": 13, "PBEsol": 5}}, "with pure p spin": {"all_electron_a_in_HSE06_MHz": 26.2, "VASP's_error_percent": {"HSE06": 6, "r²SCAN": 67, "PBEsol": 22}}, "VASP's_error_in_b_in_HSE06_percent": 3}}}, "about_the_shells": "No symmetry was imposed on the runs. The approximate point group has those of the crystal's operations that keep the nearby atoms within 0.07 Å (0.2 Å in a flexible network, if its bonds match), and the main spins and their couplings within 15%, in HSE06 or on a mesh if one was run. Spins and tensors are averaged over it, since the supercell and its k-point often have less symmetry than the defect. Where they split like nuclei by more than that, the group found is too low. A shell is the nuclei of one element that lie about as far from the defect's middle and whose principal values match within about 5% of the largest, by symmetry or by chance. Its values are their mean, and its place, neighbours and axis are those of one of them. Only the defect's own atoms, those with the most spin and the most strongly coupled are given, and none that lies nearly as close to the defect's image in the next cell. The values are for one frozen structure, whose spin can be gathered on fewer atoms than ESR finds. A real centre that hops or tunnels between like distortions shows their average, and one on another of the host's sites may differ.", "approximate_point_group": "Cs", "shells": [{"nucleus": "¹⁸⁷Re", "count": 1, "role": "the defect's own and the one with the most spin in HSE06", "place_Å": "0.00 0.00 0.00", "neighbours": "4 N at 1.86 to 1.88 Å", "spin_on_each_atom": {"HSE06": 0.65, "DD-PBE0": 0.635, "r²SCAN": 0.628, "PBEsol": 0.575, "PBEsol on the mesh": 0.575}, "spin_in_its_sphere_in_HSE06": {"s": 0.007, "p": -0.001, "d": 0.669}, "axial_b_MHz": {"HSE06": -198, "DD-PBE0": -196, "r²SCAN": -170, "PBEsol": -187, "PBEsol on the mesh": -185}, "axis_of_b_in_HSE06": "0.00 0.85 0.52"}, {"nucleus": "⁶⁹Ga", "count": 2, "place_Å": "1.61 -0.93 -2.66", "from_the_nearest_atom_with_the_most_spin_Å": 3.25, "neighbours": "4 N at 1.91 to 2.08 Å", "spin_on_each_atom": {"HSE06": 0.012, "DD-PBE0": 0.012, "r²SCAN": 0.013, "PBEsol": 0.013, "PBEsol on the mesh": 0.014}, "spin_in_its_sphere_in_HSE06": {"s": 0.004, "p": 0.009, "d": 0.002}, "isotropic_a_MHz": {"HSE06": 60.0, "DD-PBE0": 63.8, "r²SCAN": 75.0, "PBEsol": 81.4, "PBEsol on the mesh": 80.8}, "axial_b_MHz": {"HSE06": 5.87, "DD-PBE0": 6.03, "r²SCAN": 6.18, "PBEsol": 6.44, "PBEsol on the mesh": 6.5}, "principal_values_in_HSE06_MHz": [71.8, 54.3, 54.0], "axis_of_b_in_HSE06": "-0.06 0.04 1.00", "quadrupole_coupling_eQVzz/h_MHz": {"HSE06": 43.4, "DD-PBE0": 43.0, "r²SCAN": 41.9, "PBEsol": 41.3, "PBEsol on the mesh": 41.3}, "η_in_HSE06": 0.23}, {"nucleus": "⁶⁹Ga", "count": 4, "place_Å": "1.60 -2.86 0.07", "from_the_nearest_atom_with_the_most_spin_Å": 3.28, "neighbours": "4 N at 1.91 to 2.05 Å", "spin_on_each_atom": {"HSE06": 0.011, "DD-PBE0": 0.012, "r²SCAN": 0.013, "PBEsol": 0.013, "PBEsol on the mesh": 0.014}, "spin_in_its_sphere_in_HSE06": {"s": 0.003, "p": 0.009, "d": 0.001}, "isotropic_a_MHz": {"HSE06": 52.5, "DD-PBE0": 55.6, "r²SCAN": 66.9, "PBEsol": 70.9, "PBEsol on the mesh": 75.2}, "axial_b_MHz": {"HSE06": 5.85, "DD-PBE0": 6.02, "r²SCAN": 6.22, "PBEsol": 6.52, "PBEsol on the mesh": 6.46}, "principal_values_in_HSE06_MHz": [64.2, 46.8, 46.4], "axis_of_b_in_HSE06": "0.01 0.96 -0.26", "quadrupole_coupling_eQVzz/h_MHz": {"HSE06": 39.7, "DD-PBE0": 39.4, "r²SCAN": 38.2, "PBEsol": 37.8, "PBEsol on the mesh": 37.6}, "η_in_HSE06": 0.18}, {"nucleus": "⁶⁹Ga", "count": 2, "place_Å": "1.67 -0.96 2.66", "from_the_nearest_atom_with_the_most_spin_Å": 3.28, "neighbours": "4 N at 1.92 to 2.08 Å", "spin_on_each_atom": {"HSE06": 0.011, "DD-PBE0": 0.011, "r²SCAN": 0.012, "PBEsol": 0.013, "PBEsol on the mesh": 0.013}, "spin_in_its_sphere_in_HSE06": {"s": 0.002, "p": 0.008, "d": 0.002}, "isotropic_a_MHz": {"HSE06": 38.4, "DD-PBE0": 41.7, "r²SCAN": 53.4, "PBEsol": 57.7, "PBEsol on the mesh": 59.1}, "axial_b_MHz": {"HSE06": 5.83, "DD-PBE0": 6.0, "r²SCAN": 6.17, "PBEsol": 6.49, "PBEsol on the mesh": 6.48}, "principal_values_in_HSE06_MHz": [50.1, 32.9, 32.3], "axis_of_b_in_HSE06": "0.75 -0.59 0.29", "quadrupole_coupling_eQVzz/h_MHz": {"HSE06": 41.5, "DD-PBE0": 41.2, "r²SCAN": 39.9, "PBEsol": 39.6, "PBEsol on the mesh": 39.5}, "η_in_HSE06": 0.05}, {"nucleus": "¹⁴N", "count": 1, "place_Å": "0.00 -0.01 1.88", "from_the_nearest_atom_with_the_most_spin_Å": 1.88, "neighbours": "1 Re at 1.88 Å and 3 Ga at 2.08 to 2.09 Å", "spin_on_each_atom": {"HSE06": 0.064, "DD-PBE0": 0.066, "r²SCAN": 0.065, "PBEsol": 0.07, "PBEsol on the mesh": 0.07}, "spin_in_its_sphere_in_HSE06": {"p": 0.029}, "isotropic_a_MHz": {"HSE06": -0.96, "DD-PBE0": -0.98, "r²SCAN": 1.93, "PBEsol": -0.93, "PBEsol on the mesh": -0.86}, "core's_part_of_a_in_HSE06_MHz": -2.5, "axial_b_MHz": {"HSE06": 4.16, "DD-PBE0": 4.05, "r²SCAN": 3.93, "PBEsol": 3.58, "PBEsol on the mesh": 3.58}, "principal_values_in_HSE06_MHz": [7.36, -5.53, -4.7], "axis_of_b_in_HSE06": "1.00 0.00 0.00", "quadrupole_coupling_eQVzz/h_MHz": {"HSE06": -0.8, "DD-PBE0": -0.76, "r²SCAN": -0.74, "PBEsol": -0.59, "PBEsol on the mesh": -0.58}, "η_in_HSE06": 0.57}, {"nucleus": "⁶⁹Ga", "count": 1, "place_Å": "0.00 1.93 2.67", "from_the_nearest_atom_with_the_most_spin_Å": 3.29, "neighbours": "4 N at 1.91 to 2.09 Å", "spin_on_each_atom": {"HSE06": 0.002, "DD-PBE0": 0.002, "r²SCAN": 0.002, "PBEsol": 0.003, "PBEsol on the mesh": 0.003}, "isotropic_a_MHz": {"HSE06": 6.23, "DD-PBE0": 5.59, "r²SCAN": 6.15, "PBEsol": 2.8, "PBEsol on the mesh": 3.34}, "axial_b_MHz": {"HSE06": 0.51, "DD-PBE0": 0.53, "r²SCAN": 0.55, "PBEsol": 0.63, "PBEsol on the mesh": 0.56}, "principal_values_in_HSE06_MHz": [7.24, 6.2, 5.24], "quadrupole_coupling_eQVzz/h_MHz": {"HSE06": 48.9, "DD-PBE0": 48.7, "r²SCAN": 47.4, "PBEsol": 47.1, "PBEsol on the mesh": 46.9}, "η_in_HSE06": 0.03}, {"nucleus": "¹⁴N", "count": 2, "place_Å": "1.51 -0.92 -0.59", "from_the_nearest_atom_with_the_most_spin_Å": 1.87, "neighbours": "1 Re at 1.87 Å and 3 Ga at 2.05 to 2.11 Å", "spin_on_each_atom": {"HSE06": 0.048, "DD-PBE0": 0.05, "r²SCAN": 0.05, "PBEsol": 0.055, "PBEsol on the mesh": 0.054}, "spin_in_its_sphere_in_HSE06": {"p": 0.018}, "isotropic_a_MHz": {"HSE06": -1.48, "DD-PBE0": -1.42, "r²SCAN": 1.0, "PBEsol": -1.15, "PBEsol on the mesh": -1.14}, "core's_part_of_a_in_HSE06_MHz": -1.61, "axial_b_MHz": {"HSE06": 3.27, "DD-PBE0": 3.17, "r²SCAN": 3.08, "PBEsol": 2.76, "PBEsol on the mesh": 2.72}, "principal_values_in_HSE06_MHz": [-5.15, 5.07, -4.35], "axis_of_b_in_HSE06": "0.03 -0.55 0.84", "quadrupole_coupling_eQVzz/h_MHz": {"HSE06": -0.73, "DD-PBE0": -0.69, "r²SCAN": -0.68, "PBEsol": -0.53, "PBEsol on the mesh": -0.52}, "η_in_HSE06": 0.65}, {"nucleus": "¹⁴N", "count": 1, "place_Å": "0.00 1.78 -0.54", "from_the_nearest_atom_with_the_most_spin_Å": 1.86, "neighbours": "1 Re at 1.86 Å and 3 Ga at 2.06 to 2.14 Å", "spin_on_each_atom": {"HSE06": 0.04, "DD-PBE0": 0.041, "r²SCAN": 0.042, "PBEsol": 0.046, "PBEsol on the mesh": 0.046}, "spin_in_its_sphere_in_HSE06": {"p": 0.013}, "isotropic_a_MHz": {"HSE06": -1.68, "DD-PBE0": -1.59, "r²SCAN": 0.6, "PBEsol": -1.31, "PBEsol on the mesh": -1.3}, "core's_part_of_a_in_HSE06_MHz": -1.17, "axial_b_MHz": {"HSE06": 2.83, "DD-PBE0": 2.73, "r²SCAN": 2.67, "PBEsol": 2.36, "PBEsol on the mesh": 2.32}, "principal_values_in_HSE06_MHz": [-4.99, -4.03, 3.98], "axis_of_b_in_HSE06": "1.00 0.00 0.00", "quadrupole_coupling_eQVzz/h_MHz": {"HSE06": -0.53, "DD-PBE0": -0.49, "r²SCAN": -0.47, "PBEsol": -0.33, "PBEsol on the mesh": -0.32}, "η_in_HSE06": 0.93}], "agreement_between_methods": {"about": "Each is against HSE06. The overlap is 1 − Σ|s − s′|/Σ(|s| + |s′|) over all atoms, and is 1 where their spins are the same. The counts and the mean are over the shells above that have a principal value of 5 MHz or more in HSE06, and the mean is of the changes' sizes, in the principal value whose axis lies nearest to that of HSE06's largest.", "DD-PBE0": {"overlap_of_the_atoms'_spins": 0.99, "shells_with_the_same_sign_of_a": "6 of 6", "same_strongest_shell": true, "mean_change_in_the_largest_principal_value_percent": 6}, "r²SCAN": {"overlap_of_the_atoms'_spins": 0.98, "shells_with_the_same_sign_of_a": "4 of 6", "same_strongest_shell": true, "mean_change_in_the_largest_principal_value_percent": 27}, "PBEsol": {"overlap_of_the_atoms'_spins": 0.93, "shells_with_the_same_sign_of_a": "6 of 6", "same_strongest_shell": true, "mean_change_in_the_largest_principal_value_percent": 30}}, "host_crystal": {"space_group": "P6_3mc", "primitive_cell_Å": ["3.1839 0.0000 0.0000", "-1.5920 2.7574 0.0000", "0.0000 0.0000 5.1846"], "supercell_matrix": [[3, -1, 1], [-2, -3, 2], [1, -2, -2]], "nearest_image_Å": 12.6}, "run_times": ["a rough start in PBEsol or PBEsol+U, an HSE06 relaxation, and the couplings in HSE06 and then in the three other methods, and in PBEsol on a mesh, in VASP (156 atoms): 10,554 s on 32 vCPUs (AMD EPYC)."]}